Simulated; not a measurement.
{"formula": "ScCo2As2", "space_group": "P4/nmm", "property": "optical response and colour of a metal", "method": {"name": "r²SCAN", "program": "dft", "known_error": "In our tests on 21 metals, its reflectance near 633 nm missed the measured one by 4 percentage points in the median, but by 19 to 28 in copper, TiN and AuAl₂, and in an earlier test by 38 in VN."}, "notes": ["The spectrum is that of independent particles, without local fields or spin–orbit coupling. The free electrons' damping isn't calculated, but taken as 0.1 eV. The transitions between bands are smeared by 0.1 eV, and their lifetimes, which would smooth peaks and dips, are left out.", "A reflectance is a flat surface's at normal incidence, and the colour is that of its mirror reflection in daylight. They and ε are means over polarisations. The film is free-standing and has that mean ε, and the sunlight is AM1.5G. The sphere is far smaller than the wavelength, and a value for a range is a mean over photon energy.", "These are the figures of the magnetic order that is given, and can change much with that order. The plasma energy and colour can be far off if the moments are false.", "The lowest plasmon is taken as the first energy at which ε₁ rises through zero with an ε₂ under 2, or under 5 if that zero is sharp. The strongest peak of energy loss can lie far higher. Over 8 eV ε₁ often grazes zero, so the plasmon can be many eV wide, and another zero could have counted. Its energy hasn't been tested against measurement.", "The remaining notes are on the crystal's structure and ground state.", "r²SCAN puts the magnetic metals Cr, Fe and Co too low in energy beside many of their compounds, so one that has been made can seem unstable, most of all where that element is among its competing phases.", "r²SCAN can give a metal moments that are too large, or that the real one lacks, and can choose the wrong order."], "caution": "The crystal's structure or ground state is in some doubt; see the notes after the results.", "values": {"unscreened_plasma_energy_of_free_electrons_eV": 4.06, "least_unscreened_plasma_energy_over_polarisations_eV": 2.9, "polarisation_of_plasmon_and_onset": "across c", "lowest_plasmon_eV": 19.61, "interband_onset_eV": null, "reflectance_percent": {"450 nm": 48, "550 nm": 51, "633 nm": 49, "650 nm": 48}, "permittivity_at_633_nm": {"ε1": 6.7, "ε2": 19}, "interband_ε2": {"0.5 eV": 41, "0.75 eV": 26, "1 eV": 23, "1.25 eV": 21, "1.5 eV": 17, "2 eV": 20, "3 eV": 14, "5 eV": 10}, "colour_CIELAB": {"L*": 77, "a*": -2, "b*": 3, "C*": 4}, "sunlight_absorbed_by_an_opaque_piece_percent": 47, "daylight_through_a_10_nm_film_percent": 23, "width_of_hyperbolic_range_eV": 0.0, "absorption_of_a_small_sphere_in_water_um2_per_um3": {"400 to 700 nm": 14, "700 to 1350 nm": 6.6}, "mean_interband_ε2_from_800_to_2500_nm": 24}, "structure": {"origin_choice": 2, "cell": {"a": 3.995, "c": 9.145}, "sites": [["Sc", "2c", 0.25, 0.25, 0.2503], ["Co", "2a", 0.75, 0.25, 0], ["Co", "2c", 0.25, 0.25, 0.6185], ["As", "2b", 0.75, 0.25, 0.5], ["As", "2c", 0.25, 0.25, 0.865]], "relaxed_in": "r²SCAN", "starting_structure": "a calculated one from the Alexandria database"}, "ground_state": {"method": "r²SCAN", "program": "dft", "energy_above_hull_meV_per_atom": 166, "magnetic_order": "ferromagnetic", "kind_of_order_is_decided_in_this_method": false}, "notes_on_the_results": {"notes": ["The free electrons' plasma energy is 4.06 eV (4.5 across c and 2.9 along c). The plasmon is given for light polarised across c, where the crystal conducts best. That polarisation's ε₁ first rises through zero at 1.21 eV, but with an ε₂ of 17 that is too damped to count as a plasmon. The lowest zero that is sharp, or has little loss, is the plasmon at 19.61 eV.", "Up to 8 eV, the mean ε₂ of the transitions between bands has a local peak of 9.6 at 6.0 eV. For light polarised across c, the ε₂ of the transitions between bands is already over 1 at 0.3 eV, the lowest energy that is looked at, so no onset is given. A clear window, in which it stays under 1 just above the plasmon, is looked for only where the plasmon lies under 5 eV.", "At 633 nm, depending on the polarisation, it reflects 48% across c and 52% along c, a contrast of 4 points.", "The absorption of a small sphere of it in water has no strong, clear peak between 0.5 and 5 eV, but rises to 45 μm² per μm³ by 5 eV. The sphere's plasmon needs ε₁ near −3.5 and a small ε₂.", "From 4.07 eV to 4.99 eV, ε₁ is negative for one polarisation and positive for another, and that is the widest of several such stretches. But to count as hyperbolic it has to be larger in size than ε₂ in both, and no such range is 0.05 eV wide. Within that stretch it comes nearest at 4.56 eV, where ε is 3.5 + 8.6i across c and −1.4 + 8.0i along c.", "The remaining notes are on the crystal's structure and ground state.", "The magnetic order is undecided, since the lowest states are too close to rank with confidence."]}, "run_times": {"this_property": ["r²SCAN single point with independent-particle optics (10 atoms, 1,024 k-points, 154 bands, k·p interpolation between the k-points, spin-polarised): 3.0 min on 16 vCPUs (Intel Xeon)."]}}